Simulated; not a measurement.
{"formula": "Sr2CuAu4Al3", "space_group": "P-4m2", "property": "orbital make-up of the electronic states", "method": {"name": "r²SCAN, with Löwdin's projections of the states", "program": "our DFT code", "known_error": "In our tests on 61 crystals, our DFT code and VASP agreed within 0.05 eV on a centre and 1 point on a share nine times in ten, but another choice of orbitals often changes a share by 10 to 60% of itself, and typically moves a centre by 0.1 eV, or by 0.3 for an early metal's d and 0.7 for a metal's p."}, "notes": ["Our DFT code projects the states on free atoms' orbitals, made orthogonal by Löwdin's method, and our own script averages over energy, so counts and shares are approximate.", "A shell's centre is the mean energy of the middle 80% of its filled states, over all its element's atoms, and its marks are the means around their 10% and 90% points. Its count includes its share of the bonds, so a formally empty shell has one too.", "Energies are from the Fermi level, and states are counted down to −12 eV, or −17 for Al 3p. A shell may have gaps between its marks, so its centre is a mean and needn't be a level. Weight in a distant band can pull a mark far out, and the centre too.", "Densities of states are of both spins, and are converged to about 5%, except beside narrow peaks and in dips. Those at the Fermi level are averaged over about 0.1 eV, so beside a steep edge they take in its tail.", "The rest of the states lies in shells that aren't named, such as most elements' outer s, or in no orbital, as between the atoms. Most metals' empty p shells aren't projected on, so their neighbours' counts and shares take in part of that weight.", "The empty d shell of Sr is projected on for the shares, and not for the counts.", "The d shell of Sr is wide enough to take in part of the neighbours' states, so its weight at the Fermi level can be too high.", "These states are calculated without spin–orbit coupling, which would split Au 5d."], "structure": {"cell": {"a": 4.536, "c": 10.226}, "sites": [["Sr", "2g", 0, 0.5, 0.245], ["Cu", "1a", 0, 0, 0], ["Au", "1c", 0.5, 0.5, 0.5], ["Au", "1d", 0, 0, 0.5], ["Au", "2g", 0, 0.5, 0.8728], ["Al", "1b", 0.5, 0.5, 0], ["Al", "2g", 0, 0.5, 0.623]], "relaxed_in": "r²SCAN", "starting_structure": "a calculated one from the Alexandria database"}, "values": {"filled_shells": {"Cu 3d": {"electrons_per_atom": 9.8, "centre_eV": -2.44, "lower_mark_eV": -3.9, "upper_mark_eV": -1.9}, "Au 5d": {"electrons_per_atom": 9.7, "centre_eV": -5.27, "lower_mark_eV": -6.2, "upper_mark_eV": -4.1}, "Al 3p": {"electrons_per_atom": 2.6, "centre_eV": -2.98, "lower_mark_eV": -6.4, "upper_mark_eV": -0.3}}, "states_at_the_fermi_level_per_eV_per_atom": 0.47, "mean_states_per_eV_per_atom_in_ranges_from_the_fermi_level": {"−1.5 to 0 eV": 0.39, "−0.3 to 0 eV": 0.44, "0 to 0.3 eV": 0.47, "0 to 1.5 eV": 0.4}, "shares_at_the_fermi_level_percent": {"Al 3p": 46, "Sr 4d": 23, "Au 5d": 8, "Cu 3d": 2, "the rest": 20}, "states_at_the_fermi_level_per_eV_per_atom_of_its_element": {"Sr 4d": 0.55, "Cu 3d": 0.1, "Au 5d": 0.096, "Al 3p": 0.73}}, "ground_state": {"method": "r²SCAN", "program": "our DFT code", "energy_above_hull_meV_per_atom": 63, "magnetic_order": "none"}, "notes_on_the_results": {"notes": ["Within 1.5 eV of the Fermi level the density of states, per eV and atom and averaged over about 0.1 eV, is highest (0.50) at +0.05 eV. Within 1.5 eV of the Fermi level it is lowest (0.30) at −1.35 eV."]}, "run_times": {"this_property": ["Our DFT code, r²SCAN single point with density of states, 2 runs (10 atoms, 256 k-points, 1,575-point k-mesh for the density of states): 29 to 31 s each on 16 vCPUs (AMD EPYC).", "Of these, the runs added for the analysis of the shells (methods run: r²SCAN) used 8.3 vCPU-minutes.", "Of these, the runs added for the analysis of the Fermi level (methods run: r²SCAN) used 7.7 vCPU-minutes.", "A calculation may also rest on runs that weren't added for it."]}}